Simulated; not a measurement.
{"formula": "Sc2Co12P7", "space_group": "P-6", "property": "relaxed structure and formation energy", "method": {"name": "r²SCAN", "program": "dft", "known_error": "On magnetic metals in our tests, it missed measured formation enthalpies by 0.08 eV per atom and volumes by 2% on average. Its competing phases and elements may have used any of our builds. Put on one zero, their energies agreed within 0.13 meV per atom in nine of ten, but about one magnetic run in fifty ended in another state."}, "notes": ["A learned potential took the relaxation's first steps, and DFT finished it. No distortion of lower symmetry was looked for, except any that an order of spins or orbitals brings, so the crystal may be unstable against one.", "The hull is built from a list of measured and predicted phases of these elements, in the same method. Most of those were relaxed by a learned potential and then loosely by DFT, which in a few left the potential's cell as it was.", "In our tests the cohesive energies of 22 transition metals missed by 0.4 eV per atom on average, and a compound carries its elements' errors in proportion.", "The states at the Fermi level are averaged over about 0.1 eV.", "A label such as Sc1 counts that element's sites, in the structure's order.", "The formation energy is relative to hcp Sc (ferromagnetic in r²SCAN, unlike the real metal; the moments lower that metal by about 40 meV per Sc atom), ferromagnetic fcc Co (lower in r²SCAN than its usual form) and black P (measured enthalpies usually start from red P or else from white P, which lies higher).", "Our list of phases has no other structure of this formula, so none was compared.", "r²SCAN puts the magnetic metals Cr, Fe and Co too low in energy beside many of their compounds, so one that has been made can seem unstable, most of all where that element is among its competing phases. In our tests, the formation energies of CoSb, Co₂P, Zr₂Co, HfCo₂, FeGe, FeSi and Cr₃Si lay about 0.1 to 0.2 eV per atom above measured ones, but those of Pt's alloys with Cr or Fe (CrPt₃, FePt, FePt₃ and Fe₃Pt) lay about as far below.", "r²SCAN can give a metal moments that are too large, or that the real one lacks, and can choose the wrong order."], "values": {"formation_energy_eV_per_atom": -0.738, "energy_above_hull_meV_per_atom": 1, "cohesive_energy_eV_per_atom": 4.95, "band_gap_eV": 0.0, "states_at_fermi_level_per_eV_per_atom": 0.35, "unenhanced_sommerfeld_coefficient_mJ_per_K2_per_mol_of_atoms": 0.84, "density_g_per_cm3": 7.08, "volume_Å3_per_atom": 11.32, "magnetic_order": "ferromagnetic", "kind_of_order_is_decided_in_this_method": true, "net_moment_μB_per_formula_unit": 6.13, "dimensions_of_bonding": 3, "is_polar": false, "nearest_neighbours_Å": {"Co–P": 2.11, "Sc–P": 2.73}, "neighbours": {"Sc1 and Sc2": "6 P at 2.73 to 2.75 Å, 12 Co at 2.85 to 3.34 Å and 2 Sc at 3.51 Å [ScP₆ trigonal prism]", "Co1 and Co3": "4 P at 2.17 to 2.28 Å, 5 Co at 2.48 to 2.65 Å and 3 Sc at 2.85 to 3.14 Å [CoP₄ tetrahedron, angles 101 to 113°]", "Co2": "4 P (1 at 2.11, 1 at 2.19 and 2 at 2.24 Å), 7 Co at 2.48 to 2.64 Å and 1 Sc at 3.01 Å [CoP₄ tetrahedron, angles 99 to 115°]", "Co4": "5 P (1 at 2.23, 2 at 2.43 and 2 at 2.50 Å) and 7 Co at 2.58 to 2.65 Å", "P1": "9 Co (3 at 2.11 and 6 at 2.50 Å)", "P2": "7 Co at 2.17 to 2.43 Å and 2 Sc at 2.73 Å", "P3": "7 Co at 2.18 to 2.28 Å and 2 Sc at 2.75 Å"}, "lowest_mixture_of_other_formulas": [{"formula": "ScCo5P3", "space_group": "Pnma", "share_of_atoms": 0.857, "formation_energy_eV_per_atom": -0.786, "structure_is_from": "the Materials Project"}, {"formula": "Co2P", "space_group": "Fm-3m", "share_of_atoms": 0.143, "formation_energy_eV_per_atom": -0.455, "structure_is_by_analogy": true}], "energy_above_that_mixture_meV_per_atom": 1}, "structure": {"cell": {"a": 8.843, "c": 3.51}, "sites": [["Sc", "1a", 0, 0, 0], ["Sc", "1d", "1/3", "2/3", 0.5], ["Co", "3j", 0.1012, 0.3949, 0], ["Co", "3j", 0.3923, 0.2153, 0], ["Co", "3k", 0.0504, 0.77, 0.5], ["Co", "3k", 0.5351, 0.102, 0.5], ["P", "1e", "2/3", "1/3", 0], ["P", "3j", 0.0802, 0.6291, 0], ["P", "3k", 0.2578, 0.0421, 0.5]], "relaxed_in": "r²SCAN", "before_relaxation": {"source": "a calculated one from the Materials Project", "space_group": "P-6", "cell": {"a": 8.957, "c": 3.537}, "sites": [["Sc", "1a", 0, 0, 0], ["Sc", "1d", "1/3", "2/3", 0.5], ["Co", "3j", 0.105, 0.3961, 0], ["Co", "3j", 0.3911, 0.2126, 0], ["Co", "3k", 0.0486, 0.7707, 0.5], ["Co", "3k", 0.5346, 0.0998, 0.5], ["P", "1e", "2/3", "1/3", 0], ["P", "3j", 0.0762, 0.6257, 0], ["P", "3k", 0.2583, 0.0405, 0.5]]}}, "notes_on_the_results": {"notes": ["Through its 6 P, each Sc shares faces with 2 Sc, edges with 12 Co, and corners with 18 Co. Through their 4 P, Co1 and Co3 each share edges with 3 Sc and 5 Co, and corners with 2 Sc and 14 Co (Co–P–Co 101 to 144°). Through its 4 P, Co2 shares edges with 1 Sc and 7 Co, and corners with 4 Sc and 12 Co (Co–P–Co 103 to 144°). Through its 5 P, Co4 shares edges with 1 Sc and 11 Co, and corners with 4 Sc and 12 Co (Co–P–Co 114 to 138°).", "The Co₂P in the mixture lies 50 meV per atom below a measured form, which is in space group Pnma (COD 9009202).", "The relaxed crystal is itself among the listed phases, one from the Materials Project, and the Materials Project or the COD lists a sample in its space group."]}, "run_times": {"relaxation_and_ground_state": ["r²SCAN single point, 7 runs (21 atoms): from 55 s (63 k-points, spin-polarised) to 2.2 min (275 k-points, spin-polarised, light settings) on 4 vCPUs, summing to 12 min.", "r²SCAN single point, 6 runs (spin-polarised): from 51 s (21 atoms, 275 k-points, light settings) to 9.3 min (42 atoms, 216 k-points, light settings) on 16 vCPUs, summing to 18 min.", "r²SCAN single point, 2 runs (spin-polarised, light settings): 5 s (21 atoms, 275 k-points) and 5 s (42 atoms, 150 k-points) on one H100 GPU.", "r²SCAN relaxation, 2 runs (spin-polarised, 6 steps): 87 s (42 atoms, 84 k-points) and 1.8 min (21 atoms, 275 k-points) on 16 vCPUs (AMD EPYC).", "r²SCAN single point, 3 runs (21 atoms, 275 k-points, spin-polarised, light settings): 2.6 to 7.4 min each on 4 vCPUs, summing to 14 min.", "r²SCAN single point (21 atoms, 275 k-points, spin-polarised, light settings): 3.3 min on 16 vCPUs (Intel Xeon).", "r²SCAN single point with band energies (21 atoms, 504 k-points, bands at 144 k-points, spin-polarised): 2.4 min on 16 vCPUs (Intel Xeon).", "Together these used 8.8 vCPU-hours and 10 s of an H100."]}}